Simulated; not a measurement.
{"formula": "Sc2Os5B4", "space_group": "Pbam", "property": "plasma frequency and Fermi velocity", "method": {"name": "r²SCAN", "program": "The DFT code and BoltzTraP2 26.3.1", "known_error": "In our tests on 28 metals, its plasma frequencies missed the measured ones by 13% in the median and were mostly too high, most of all in the magnets Fe and FeSn, at 1.7 and 2.6 times the measured."}, "notes": ["BoltzTraP2 interpolated the bands from 380 irreducible k-points. The sums over the Fermi surface are at 300 K, without spin–orbit coupling. The plasma frequency is Drude's, unscreened. All electrons are taken to have one mean free path λ, which isn't calculated. Correlations that make electrons heavier are left out."], "structure": {"cell": {"a": 8.511, "b": 10.107, "c": 3.012}, "sites": [["Sc", "4g", 0.1559, 0.1806, 0], ["Os", "2b", 0, 0, 0.5], ["Os", "4h", 0.0959, 0.7382, 0.5], ["Os", "4h", 0.1587, 0.4521, 0.5], ["B", "4g", 0.0382, 0.5899, 0], ["B", "4g", 0.1484, 0.8984, 0]], "relaxed_in": "r²SCAN", "starting_structure": "a calculated one from the Materials Project"}, "values": {"plasma_frequency_eV": 1.61, "rms_fermi_velocity_1e5_m_per_s": 2.75, "resistivity_times_mean_free_path_1e-16_ohm_m2": 54.6, "lowest_plasma_frequency_eV": 1.16, "highest_plasma_frequency_eV": 1.91, "resistivity_times_mean_free_path_along_best_axis_1e-16_ohm_m2": 39.5, "resistivity_times_mean_free_path_along_worst_axis_1e-16_ohm_m2": 95.1}, "ground_state": {"method": "r²SCAN", "program": "dft", "energy_above_hull_meV_per_atom": 11, "magnetic_order": "none"}, "notes_on_the_results": {"notes": ["The plasma frequency is 1.91 eV along b, 1.66 along c and 1.16 along a, with a root mean square of 1.61. On their own k-mesh, these sums have 0.15 states per eV and atom at the Fermi level.", "The resistivity times λ is 39.5 × 10⁻¹⁶ Ω m² along b, 52.2 along c and 95.1 along a, with a harmonic mean of 54.6."]}, "run_times": {"this_property": ["r²SCAN single point with band energies, 5 runs (22 atoms, 180 k-points): from 16 s (bands at 66 k-points) to 37 s (bands at 320 k-points) on 16 vCPUs (AMD EPYC), summing to 2.1 min.", "BoltzTraP2, band interpolation and Boltzmann transport, 3 runs (22 atoms, 7 bands): from 2 s (66 irreducible k-points) to 3 s (380 irreducible k-points) on 4 vCPUs (AMD EPYC), summing to 8 s.", "Together these used 35 vCPU-minutes."]}}